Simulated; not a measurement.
{"formula": "CaMgB14", "space_group": "Imma", "property": "band gap under pressure", "method": {"name": "r²SCAN, from cells of slightly less and more volume with the shape and atoms relaxed, at 0 K", "program": "dft", "known_error": "In our tests of r²SCAN on nine mostly stiff crystals without moments, the gap's dE/d ln V was on average 1.0 eV from the measured one and its dE/dP 7 meV per GPa, though a soft crystal's error per GPa can be many times that."}, "notes": ["The remaining notes are on the crystal's structure and ground state.", "The gap in r²SCAN is typically 20 to 30% too narrow, by our tests."], "caution": "Some of these results are doubtful; see the notes after them.", "structure": {"cell": {"a": 5.929, "b": 10.632, "c": 8.256}, "sites": [["Ca", "4e", 0, 0.25, 0.6395], ["Mg", "4c", 0.25, 0.25, 0.25], ["B", "8h", 0, 0.0829, 0.1716], ["B", "8h", 0, 0.1374, 0.3763], ["B", "8h", 0, 0.1654, 0.973], ["B", "16j", 0.158, 0.0599, 0.8392], ["B", "16j", 0.2482, 0.0772, 0.0455]], "relaxed_in": "r²SCAN", "starting_structure": "a calculated one from the Alexandria database"}, "values": {"gap_slope_with_pressure_meV_per_GPa": -0.6, "gap_slope_with_log_volume_eV": 0.12, "least_direct_gap_slope_with_log_volume_eV": null, "hydrostatic_bulk_modulus_GPa": 188}, "ground_state": {"method": "r²SCAN", "program": "dft", "energy_above_hull_meV_per_atom": 22, "band_gap_eV": 1.29, "magnetic_order": "none"}, "notes_on_the_results": {"notes": ["With 2% less and more volume (steps of 0.02 in ln V), and the shape and atoms relaxed, the pressure changes by +3.91 and −3.61 GPa, which is a bulk modulus of 188 GPa. Each 1% of volume changes a by 0.29%, b by 0.40% and c by 0.31%.", "The r²SCAN gap changes by −2 meV when squeezed and by +3 meV when stretched, so dE/d ln V is 0.12 eV and dE/dP is −0.6 meV per GPa.", "The least direct gap changes by +14 meV when squeezed and by −23 meV when stretched. Those make no single slope. The squeezed side alone gives a dE/d ln V of −0.72 eV and the stretched side −1.17, and neither counts as a result.", "A slope of under 1 eV in the volume is within the method's error, so even its sign is unsure."]}, "run_times": {"this_property": ["r²SCAN relaxation in a fixed cell, 6 runs (32 atoms, 160 k-points): from 13 s (2 steps) to 35 s (5 steps) on 16 vCPUs, summing to 2.1 min.", "r²SCAN single point with band energies, 3 runs (32 atoms, 45 k-points, bands at 49 k-points): 8 to 11 s each on 16 vCPUs (AMD EPYC), summing to 28 s.", "Together these used 42 vCPU-minutes."]}}